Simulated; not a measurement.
{"formula": "AsTeO5", "space_group": "C2/c", "property": "orbital make-up of the electronic states", "method": {"name": "r²SCAN, with Löwdin's projections of the states", "program": "our DFT code", "known_error": "In our tests on 61 crystals, our DFT code and VASP agreed within 0.05 eV on a centre and 1 point on a share nine times in ten, but another choice of orbitals often changes a share by 10 to 60% of itself, and typically moves a centre by 0.1 eV, or by 0.3 for an early metal's d and 0.7 for a metal's p."}, "notes": ["Our DFT code projects the states on free atoms' orbitals, made orthogonal by Löwdin's method, and our own script averages over energy, so counts and shares are approximate.", "A shell's centre is the mean energy of the middle 80% of its filled states, over all its element's atoms, and its marks are the means around their 10% and 90% points. Its count includes its share of the bonds, so a formally empty shell has one too.", "Energies are from the Fermi level, and states are counted down to −12 eV, or −17 for As 4s and Te 5s. A shell may have gaps between its marks, so its centre is a mean and needn't be a level. Weight in a distant band can pull a mark far out, and the centre too.", "Densities of states are of both spins, and are converged to about 5%, except beside narrow peaks and in dips. Those at the Fermi level are averaged over about 0.1 eV, so beside a steep edge they take in its tail.", "The rest of the states lies in shells that aren't named, such as most elements' outer s, or in no orbital, as between the atoms.", "These states are calculated without spin–orbit coupling, which would split Te 5p."], "caution": "Some of these results are doubtful; see the notes after them.", "structure": {"cell": {"a": 7.009, "b": 8.656, "c": 7.442, "beta": 115.43}, "sites": [["As", "4e", 0, 0.3258, 0.25], ["Te", "4a", 0, 0, 0], ["O", "4e", 0, 0.9299, 0.25], ["O", "8f", 0.1024, 0.2159, 0.1236], ["O", "8f", 0.1892, 0.4384, 0.4198]], "relaxed_in": "r²SCAN", "starting_structure": "a calculated one from the Alexandria database"}, "values": {"filled_shells": {"As 4s": {"electrons_per_atom": 0.6, "centre_eV": -10.77, "lower_mark_eV": -13.1, "upper_mark_eV": -5.9}, "As 4p": {"electrons_per_atom": 1.1, "centre_eV": -6.79, "lower_mark_eV": -8.6, "upper_mark_eV": -4.1}, "Te 5s": {"electrons_per_atom": 1.2, "centre_eV": -9.69, "lower_mark_eV": -13.8, "upper_mark_eV": -0.4}, "Te 5p": {"electrons_per_atom": 1.4, "centre_eV": -7.58, "lower_mark_eV": -10.2, "upper_mark_eV": -4.3}, "O 2p": {"electrons_per_atom": 4.8, "centre_eV": -4.36, "lower_mark_eV": -8.1, "upper_mark_eV": -2.7}}, "states_at_the_fermi_level_per_eV_per_atom": 0.063, "mean_states_per_eV_per_atom_in_ranges_from_the_fermi_level": {"−1.5 to 0 eV": 0.095, "−0.3 to 0 eV": 0.085, "0 to 0.3 eV": 0.064, "0 to 1.5 eV": 0.084}, "shares_at_the_fermi_level_percent": {"O 2p": 51, "Te 5s": 30, "Te 5p": 5, "As 4p": 4, "As 4s": 1, "the rest": 10}, "states_at_the_fermi_level_per_eV_per_atom_of_its_element": {"As 4s": 0.005, "As 4p": 0.016, "Te 5s": 0.13, "Te 5p": 0.023, "O 2p": 0.045}}, "ground_state": {"method": "r²SCAN", "program": "our DFT code", "energy_above_hull_meV_per_atom": 85, "magnetic_order": "none"}, "notes_on_the_results": {"notes": ["What a shell has below the lowest energy that is counted, as in the 2s bands of N, O and F, is left out, so its count can be short. That limit may run through a band here, so the marks and centres of Te 5p may depend on it.", "Within 1.5 eV of the Fermi level the density of states, per eV and atom and averaged over about 0.1 eV, is highest (0.25) at −0.45 eV. It stays above half of that from −0.72 to −0.23 eV. Unaveraged, it is under 0.002, as in a gap or a very light band, from about −2.38 to −1.28 eV.", "The remaining notes are on the crystal's structure and ground state.", "By the formula's charges, its Te has a partly filled s shell, so in the real crystal those ions may split into two valences and open a gap. In our tests BaBiO₃, SrBiO₃ and BiO₂ were metals with one Bi site, but had gaps in lower forms with two."]}, "run_times": {"this_property": ["Our DFT code, r²SCAN single point with density of states (14 atoms, 294 k-points, 1,690-point k-mesh for the density of states): 43 s on 16 vCPUs (AMD EPYC)."]}}